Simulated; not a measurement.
{"formula": "Ga8As7N", "space_group": "F-43m", "property": "Raman spectrum", "method": {"name": "harmonic modes at Γ, from force constants by perturbation theory in r²SCAN", "program": "The DFT code, with our own scripts for the modes and their symmetries", "known_error": "In our tests on 8 metals, half of 23 measured Raman lines were met within 2.1%, but three were 13 to 15% off."}, "notes": ["Only a few kinds of bond are examined in naming a mode's motion, so it may also stretch others.", "The lines' areas aren't calculated.", "The k-points can move a metal's low modes far: in our tests a denser mesh raised one by half in one metal, and made a large imaginary one real in another."], "caution": "Some of these results are doubtful; see the notes after them.", "structure": {"cell": {"a": 11.057}, "sites": [["Ga", "16e", 0.1259, 0.1259, 0.1259], ["Ga", "16e", 0.6107, 0.6107, 0.6107], ["As", "4a", 0, 0, 0], ["As", "24g", 0.501, 0.25, 0.25], ["N", "4b", 0.5, 0.5, 0.5]], "relaxed_in": "r²SCAN", "starting_structure": "an ordered model of a disordered alloy, made by putting other elements into a structure from the Materials Project or the Crystallography Open Database and relaxing it with the learned potential PET-OMat"}, "values": {"lines_allowed_by_symmetry": 14, "strongest_line_cm-1": null, "strongest_line_percent_of_area": null, "strongest_line_efficiency_1e-9_per_cm_per_sr": null, "total_efficiency_1e-9_per_cm_per_sr": null, "lines": [{"frequency_cm-1": 63, "symmetry": "T2", "kinetic_energy_and_motion": "Ga 56%, As 43%"}, {"frequency_cm-1": 65, "symmetry": "E", "kinetic_energy_and_motion": "As 52%, Ga 48%"}, {"frequency_cm-1": 90, "symmetry": "T2", "kinetic_energy_and_motion": "Ga 69%, As 30%"}, {"frequency_cm-1": 199, "symmetry": "A1", "kinetic_energy_and_motion": "Ga 64%, As 36%"}, {"frequency_cm-1": 211, "symmetry": "T2", "kinetic_energy_and_motion": "Ga 75%, As 24%"}, {"frequency_cm-1": 223, "symmetry": "A1", "kinetic_energy_and_motion": "Ga 65%, As 35%"}, {"frequency_cm-1": 225, "symmetry": "T2", "kinetic_energy_and_motion": "As 68%, Ga 32%; stretches Ga–As"}, {"frequency_cm-1": 235, "symmetry": "E", "kinetic_energy_and_motion": "Ga 89%; bends Ga₄N groups"}, {"frequency_cm-1": 237, "symmetry": "T2", "kinetic_energy_and_motion": "As 86%; stretches Ga–As"}, {"frequency_cm-1": 250, "symmetry": "A1", "kinetic_energy_and_motion": "Ga 71%, As 29%; stretches Ga–As"}, {"frequency_cm-1": 269, "symmetry": "T2", "kinetic_energy_and_motion": "As 52%, Ga 48%; stretches Ga–As"}, {"frequency_cm-1": 275, "symmetry": "T2", "kinetic_energy_and_motion": "Ga 53%, As 47%; stretches Ga–As"}, {"frequency_cm-1": 275, "symmetry": "E", "kinetic_energy_and_motion": "Ga 63%, As 37%; stretches Ga–As"}, {"frequency_cm-1": 397, "symmetry": "T2", "kinetic_energy_and_motion": "N 96%; stretches Ga–N antisymmetrically"}], "optical_modes_by_where_symmetry_allows_them": {"Raman": "3A1 + 3E", "Raman and infrared": "8T2", "neither Raman nor infrared": "4T1"}}, "ground_state": {"method": "r²SCAN", "program": "dft", "energy_above_hull_meV_per_atom": 135, "magnetic_order": "none"}, "notes_on_the_results": {"notes": ["In r²SCAN the crystal has no gap, so any laser would be in resonance.", "A separate calculation of its harmonic spectrum, by frozen waves, found no imaginary mode at its own wavevectors.", "The remaining notes are on the crystal's structure and ground state.", "The ground state's bands, in r²SCAN, touch or overlap only slightly, and that functional can close a real gap."]}, "run_times": {"this_property": ["r²SCAN DFPT Γ-point phonons with their ground state (16 atoms, 7×7×7 k-mesh): 47 min on 16 vCPUs (AMD EPYC)."]}}